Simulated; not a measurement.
{"formula": "RbSb3Se5", "space_group": "P2_1/c", "property": "spin–orbit splittings at the band edges", "method": {"name": "r²SCAN with spin–orbit coupling", "program": "dft", "known_error": "In our tests on 11 semiconductors with no atom heavier than tellurium, r²SCAN's split-off energies were typically 5% under the measured ones (in Carrier and Wei, arXiv:cond-mat/0403409), while its gaps are usually too narrow, and its spin splittings have had only one test against measurement (Sakano et al., arXiv:1205.3005)."}, "notes": ["The bands, and so the gap, were made self-consistent with spin–orbit coupling, with no atom moved.", "The crystal has an inversion, which with time reversal keeps every level twofold, so no band's spins are split.", "Coordinates of k are in the reciprocal axes of the conventional cell.", "The remaining notes are on the crystal's structure and ground state.", "The gap in r²SCAN+rVV10 is typically 20 to 30% too narrow, by our tests."], "structure": {"cell": {"a": 8.76, "b": 12.968, "c": 12.227, "beta": 128.83}, "sites": [["Rb", "4e", 0.1807, 0.2488, 0.2977], ["Sb", "4e", 0.2386, 0.5982, 0.1212], ["Sb", "4e", 0.3135, 0.5394, 0.8201], ["Sb", "4e", 0.3616, 0.558, 0.5402], ["Se", "4e", 0.0962, 0.5145, 0.2821], ["Se", "4e", 0.1323, 0.6397, 0.5861], ["Se", "4e", 0.3217, 0.0898, 0.5992], ["Se", "4e", 0.3201, 0.6903, 0.9607], ["Se", "4e", 0.4039, 0.1286, 0.1456]], "relaxed_in": "r²SCAN+rVV10", "starting_structure": "a measured one from the Crystallography Open Database"}, "values": {"r²SCAN_gap_without_the_coupling_eV": 1.46, "r²SCAN_gap_with_the_coupling_eV": 1.4, "valence_top_at": "zone-boundary point k = (0.5, 0, 0)", "conduction_bottom_at": "near k = (0.44, 0, −0.74)", "valence_spin_splitting_meV": 0, "valence_spin_splitting_coefficient_α_eV_Å": 0, "conduction_spin_splitting_meV": 0, "conduction_spin_splitting_coefficient_α_eV_Å": 0}, "ground_state": {"method": "r²SCAN+rVV10", "program": "dft", "energy_above_hull_meV_per_atom": 0, "magnetic_order": "none"}, "notes_on_the_results": {"notes": ["Without the coupling, neither edge is a threefold level that lies clear of the other bands, so no split-off energy is given."]}, "run_times": {"this_property": ["r²SCAN single point, 2 runs (36 atoms): 12 s (12 k-points) and 22 s (36 k-points) on 16 vCPUs (AMD EPYC).", "r²SCAN single point with band energies, 3 runs (36 atoms, 12 k-points): from 23 s (bands at 10 k-points) to 55 s (bands at 57 k-points) on 16 vCPUs (AMD EPYC), summing to 1.8 min.", "r²SCAN+SOC single point with band energies (36 atoms, 12 k-points, with a search for the band edges over many further k-points): 2.4 min on 16 vCPUs (Intel Xeon).", "Together these used 75 vCPU-minutes."]}}